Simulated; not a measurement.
{"formula": "Ca3Rh8B6", "space_group": "Fmmm", "property": "dilute substitutional solute", "of": {"solute": "Al"}, "method": {"name": "r²SCAN supercell, relaxed in a fixed cell and corrected for its strain", "program": "dft", "known_error": "In pure non-magnetic metals, plain r²SCAN missed 22 measured heats of solution by 0.13 eV on average and up to 0.5, 32 changes of volume by 0.6 Å³ and up to 3.8, with transition metals' the worst, and 18 bindings with a vacancy by 0.07 eV and up to 0.2, and all three heats at saturation were 0.3 to 0.7 eV too high; no compound was checked."}, "notes": ["One atom of Al took the place of one of B or Ca or Rh in a supercell of 51 atoms that repeats every 9.6 Å, and the atoms were relaxed in the fixed cell. Each of seven unlike sites was calculated.", "An element's sites are numbered in the order in which the structure lists them."], "values": {"replaces": "B", "site": ["B", "16m", 0, 0.16, 0.3288], "heat_of_solution_from_its_element_eV": -0.68, "chemical_potential_of_the_replaced_atom_for_that_heat_from_its_element_eV": -1.11, "heat_of_solution_at_saturation_eV": 1.09, "change_of_volume_Å3_per_solute_atom": 9.7}, "structure": {"cell": {"a": 5.499, "b": 9.725, "c": 17.01}, "sites": [["Ca", "4a", 0, 0, 0], ["Ca", "8i", 0, 0, 0.1821], ["Rh", "8f", 0.25, 0.25, 0.25], ["Rh", "8i", 0, 0, 0.4136], ["Rh", "16j", 0.25, 0.25, 0.0848], ["B", "8h", 0, 0.3335, 0], ["B", "16m", 0, 0.16, 0.3288]], "relaxed_in": "r²SCAN", "starting_structure": "a measured one from the Crystallography Open Database"}, "ground_state": {"method": "r²SCAN", "program": "dft", "energy_above_hull_meV_per_atom": 0, "magnetic_order": "none"}, "notes_on_the_results": {"notes": ["Its heat of solution on B2 is −0.68 eV, counted from fcc Al (space group Fm-3m), so dissolving it gives off heat. That is for the growth of the host that favours the solute most, with a chemical potential, counted from the element at 0 K, of −1.11 eV for B, in equilibrium with solid Ca₇Rh₂₀B₁₄ from the Materials Project and solid Ca₅Rh₂ from Alexandria. The heat would be −0.54 eV on B1, −0.19 eV on Ca1, 0.23 eV on Ca2, 0.54 eV on Rh3, 0.83 eV on Rh2 and 1.80 eV on Rh1, in the growth that favours each. So those differences needn't be site preferences. The Al prefers the site of B2 to that of Rh3 by 1.37 eV where the host is grown poorest in B, the site of Ca1 to that of B2 by 0.30 eV where it is poorest in Ca, and the site of B2 to that of Ca1 by 0.12 eV where it is poorest in Rh. At saturation the heat on B2 is 1.09 eV, with chemical potentials, counted from the elements at 0 K, of −1.77 eV for Al and −1.11 eV for B, in equilibrium with solid Ca₇Rh₂₀B₁₄ from the Materials Project, solid RhAl from the Materials Project and solid Ca₅Rh₂ from Alexandria. That heat depends on how stable solid Ca₅Rh₂ really is, for which only a predicted structure was used. The higher the heat at saturation, the less dissolves.", "With the Al on B2, relaxing moves the nearest atoms: 5 Rh by 0.06 to 0.33 Å outwards. The Al ends 0.39 Å off the site, and as nearest neighbours has 5 Rh at 2.27 to 2.47 Å and 1 B at 2.58 Å. By the cell's stress and the host's bulk modulus, each atom of Al would swell the crystal by 9.7 Å³, or 72% of a mean atom's volume. For the fixed cell's strain, 0.05 eV has been taken off its energy there. For a large misfit, larger cells changed the heats by up to 0.2 eV in our three tests, and may change them by more. This state has no moments, and no run started with one on the solute.", "On B1 the Al would change the volume by +13.6 Å³, and has 6 Rh at 2.33 to 2.42 Å and 1 B at 2.68 Å. On Ca1 it would change the volume by −1.8 Å³, ends 0.85 Å off the site, and has 6 Rh at 2.49 to 2.78 Å and 2 B at 2.57 to 2.60 Å. On Ca2 it would change the volume by −2.6 Å³, ends 0.95 Å off the site, and has 2 B at 2.42 Å and 5 Rh at 2.48 to 2.82 Å. On Rh3 it would change the volume by +1.0 Å³, and has 4 B at 2.26 to 2.31 Å and 4 Rh at 2.63 to 2.71 Å.", "No site between the atoms was calculated. Each cell was relaxed again after the Al had been pushed 0.3 Å off its place, so that no symmetry could hold it. That lowered the cell's energy by 0.34 eV for the lone Al on Ca1 and 0.35 eV for the lone Al on Ca2, and the results above are for those forms. A lower form may still have been missed. Zero-point motion and the entropy of vibrations are left out."]}, "run_times": {"this_property": ["Choice of a supercell: 2 s on 16 vCPUs (Intel Xeon).", "r²SCAN single point, 21 runs: from 12 s (17 atoms, 648 k-points) to 3.4 min (51 atoms, 6×6×6 k-mesh) on 16 vCPUs, summing to 23 min.", "r²SCAN relaxation in a fixed cell, 23 runs (51 atoms, 3×3×3 k-mesh): from 15 s (5 steps) to 57 s (7 steps) on 16 vCPUs, summing to 13 min.", "Together these used 9.6 vCPU-hours.", "Its runs, timed or not, include those on the perfect crystal, but not any shared ones behind its elements' energies and its competing phases."]}}